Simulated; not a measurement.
{"series": "Single impacts of Ar at 35 eV on a monolayer of WS₂, along the normal", "what_changes": "the aim", "about": "These values are gathered from the members' own records, and the series may have further members that aren't given here. A pair of members is compared in the methods that have both. The methods disagree on it if two put it in opposite orders, each by more than any stated margin, and it's otherwise too close to tell if one is within that margin. Signs are counted likewise. A percentage is null where the mean size is within the margin. Agreement between methods doesn't show that they're right.", "quantities": [{"quantity": "the share of its energy that the projectile takes away, in %", "methods_and_checks": ["Each value is from one trajectory of a neutral atom into a slab at rest, by Born–Oppenheimer dynamics in VASP in the functional that is named. It hasn't been checked against measurements. The periodic cells are small, which can change what leaves and the damage. Such cells were tested against much larger ones with Ar, on a learned potential. Where either cell lost an atom off its top, both lost as many in about 70%. The counts of broken bonds differed by 28% of their mean. Bonds are judged by distance."], "members": [{"member": "a point 0.1 Å from the highest W atom", "note": "In r²SCAN: The Ar is reflected, and keeps 10.04 eV (28.7% of its energy). Knocked out through the back: WS₃. Once relaxed, the slab's remaining atoms are within 0.4 Å of their places, and no bond between them is broken or new.", "r²SCAN": 28.7}, {"member": "a point 0.1 Å from the highest atom, which is S", "note": "In r²SCAN: The Ar is reflected, and keeps 0.68 eV (1.9% of its energy). Knocked out through the back: S and S. Once relaxed, atoms of the slab that have moved by over 1 Å: none. The furthest move is 0.16 Å. Bonds between its remaining atoms that are broken: none. New ones: 3 W–W (2.83 to 2.84 Å). Its own record lists a doubt.", "r²SCAN": 1.9}, {"member": "a point 0.1 Å from the middle of the widest gap between the top atoms", "note": "In r²SCAN: The Ar is reflected, and keeps 4.97 eV (14.2% of its energy). Nothing else leaves within 703 fs. An atom was still fast at the end, so the slab wasn't relaxed. Its own record lists a doubt.", "r²SCAN": 14.2}, {"member": "point 1 of an evenly scattered sequence", "note": "In r²SCAN: The Ar is reflected, and keeps 3.55 eV (10.2% of its energy). Knocked out through the back: S. Once relaxed, the slab's remaining atoms are within 0.2 Å of their places, and no bond between them is broken or new. Its own record lists a doubt.", "r²SCAN": 10.2}]}, {"quantity": "the projectile's greatest depth beneath the host's highest atom, in Å", "methods_and_checks": ["Each value is from one trajectory of a neutral atom into a slab at rest, by Born–Oppenheimer dynamics in VASP in the functional that is named. It hasn't been checked against measurements."], "members": [{"member": "a point 0.1 Å from the highest W atom", "r²SCAN": 0.0}, {"member": "a point 0.1 Å from the highest atom, which is S", "note": "Its own record lists a doubt.", "r²SCAN": -0.8}, {"member": "a point 0.1 Å from the middle of the widest gap between the top atoms", "note": "Its own record lists a doubt.", "r²SCAN": 1.92}, {"member": "point 1 of an evenly scattered sequence", "note": "Its own record lists a doubt.", "r²SCAN": -0.54}]}, {"quantity": "the greatest kinetic energy of any of the slab's atoms, in eV", "methods_and_checks": ["Each value is from one trajectory of a neutral atom into a slab at rest, by Born–Oppenheimer dynamics in VASP in the functional that is named. It hasn't been checked against measurements."], "members": [{"member": "a point 0.1 Å from the highest W atom", "r²SCAN": 6.41}, {"member": "a point 0.1 Å from the highest atom, which is S", "note": "Its own record lists a doubt.", "r²SCAN": 18.35}, {"member": "a point 0.1 Å from the middle of the widest gap between the top atoms", "note": "Its own record lists a doubt.", "r²SCAN": 3.21}, {"member": "point 1 of an evenly scattered sequence", "note": "Its own record lists a doubt.", "r²SCAN": 14.08}]}, {"quantity": "the potential energy at the step with the greatest force on the projectile, in eV", "methods_and_checks": ["Single points in VASP on structures from one r²SCAN trajectory for each member, counted from the slab at rest and the projectile far away. All the methods share those structures, and what an impact leaves is partly chance, so their agreement doesn't make a jump between members a trend. No such energy has been checked against a measurement."], "members": [{"member": "a point 0.1 Å from the highest W atom", "r²SCAN": 26.02, "r²SCAN+rVV10": 25.81, "PBEsol": 24.36, "RPBE": 26.6}, {"member": "a point 0.1 Å from the highest atom, which is S", "note": "Its own record lists a doubt.", "r²SCAN": 17.11, "r²SCAN+rVV10": 16.93, "PBEsol": 16.31, "RPBE": 17.59}, {"member": "a point 0.1 Å from the middle of the widest gap between the top atoms", "note": "Its own record lists a doubt.", "r²SCAN": 12.12, "r²SCAN+rVV10": 11.93, "PBEsol": 10.99, "RPBE": 12.47}, {"member": "point 1 of an evenly scattered sequence", "note": "Its own record lists a doubt.", "r²SCAN": 15.99, "r²SCAN+rVV10": 15.81, "PBEsol": 15.18, "RPBE": 16.46}], "agreement": {"margin": 0.2, "all methods": {"on_each_member's_sign": {"agree": 4, "disagree": 0}, "on_each_pair's_order": {"agree": 6, "disagree": 0}}, "r²SCAN+rVV10 against r²SCAN": {"on_each_member's_sign": {"agree": 4, "disagree": 0}, "on_each_pair's_order": {"agree": 6, "disagree": 0}, "mean_difference": -0.19, "mean_absolute_difference_as_percent_of_the_mean_size": 1.1, "mean_absolute_difference_in_changes_between_members_as_percent_of_their_mean_size": 0.2}, "PBEsol against r²SCAN": {"on_each_member's_sign": {"agree": 4, "disagree": 0}, "on_each_pair's_order": {"agree": 6, "disagree": 0}, "mean_difference": -1.1, "mean_absolute_difference_as_percent_of_the_mean_size": 6.2, "mean_absolute_difference_in_changes_between_members_as_percent_of_their_mean_size": 6.8}, "RPBE against r²SCAN": {"on_each_member's_sign": {"agree": 4, "disagree": 0}, "on_each_pair's_order": {"agree": 6, "disagree": 0}, "mean_difference": 0.47, "mean_absolute_difference_as_percent_of_the_mean_size": 2.6, "mean_absolute_difference_in_changes_between_members_as_percent_of_their_mean_size": 1.6}}}, {"quantity": "the lasting energy of the relaxed slab and of all that left it, in eV", "methods_and_checks": ["Single points in VASP on structures from one r²SCAN trajectory for each member, counted from the slab at rest and the projectile far away. All the methods share those structures, and what an impact leaves is partly chance, so their agreement doesn't make a jump between members a trend. No such energy has been checked against a measurement. The periodic cells are small, which can change what leaves and the damage. Such cells were tested against much larger ones with Ar, on a learned potential. Where either cell lost an atom off its top, both lost as many in about 70%. The counts of broken bonds differed by 28% of their mean. Bonds are judged by distance."], "members": [{"member": "a point 0.1 Å from the highest W atom", "note": "One k-point couples the damage to its periodic images, so each method's value includes +0.04 eV, by which a shifted 2×2 mesh changes r²SCAN's on the same structures.", "r²SCAN": 12.32, "r²SCAN+rVV10": 13.27, "PBEsol": 13.29, "RPBE": 10.12}, {"member": "a point 0.1 Å from the highest atom, which is S", "note": "One k-point couples the damage to its periodic images, so each method's value includes +0.02 eV, by which a shifted 2×2 mesh changes r²SCAN's on the same structures. Its own record lists a doubt.", "r²SCAN": 11.69, "r²SCAN+rVV10": 12.15, "PBEsol": 12.84, "RPBE": 10.21}, {"member": "a point 0.1 Å from the middle of the widest gap between the top atoms", "note": "An atom was still fast at the end, so the slab wasn't relaxed. Its own record lists a doubt."}, {"member": "point 1 of an evenly scattered sequence", "note": "One k-point couples the damage to its periodic images, so each method's value includes +0.01 eV, by which a shifted 2×2 mesh changes r²SCAN's on the same structures. Its own record lists a doubt.", "r²SCAN": 5.95, "r²SCAN+rVV10": 6.19, "PBEsol": 6.5, "RPBE": 5.19}], "agreement": {"margin": 0.3, "all methods": {"on_each_member's_sign": {"agree": 3, "disagree": 0}, "on_each_pair's_order": {"agree": 2, "disagree": 0, "too_close_to_tell": 1}}, "r²SCAN+rVV10 against r²SCAN": {"on_each_member's_sign": {"agree": 3, "disagree": 0}, "on_each_pair's_order": {"agree": 3, "disagree": 0}, "mean_difference": 0.55, "mean_absolute_difference_as_percent_of_the_mean_size": 5.5, "mean_absolute_difference_in_changes_between_members_as_percent_of_their_mean_size": 11.1}, "PBEsol against r²SCAN": {"on_each_member's_sign": {"agree": 3, "disagree": 0}, "on_each_pair's_order": {"agree": 3, "disagree": 0}, "mean_difference": 0.89, "mean_absolute_difference_as_percent_of_the_mean_size": 8.9, "mean_absolute_difference_in_changes_between_members_as_percent_of_their_mean_size": 9.4}, "RPBE against r²SCAN": {"on_each_member's_sign": {"agree": 3, "disagree": 0}, "on_each_pair's_order": {"agree": 2, "disagree": 0, "too_close_to_tell": 1}, "mean_difference": -1.48, "mean_absolute_difference_as_percent_of_the_mean_size": 14.8, "mean_absolute_difference_in_changes_between_members_as_percent_of_their_mean_size": 22.6}}}]}